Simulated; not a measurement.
{"formula": "BaNi2Zn9", "space_group": "I4_1/amd", "property": "orbital make-up of the electronic states", "method": {"name": "r²SCAN, with Löwdin's projections of the states", "program": "our DFT code", "known_error": "In our tests on 61 crystals, our DFT code and VASP agreed within 0.05 eV on a centre and 1 point on a share nine times in ten, but another choice of orbitals often changes a share by 10 to 60% of itself, and typically moves a centre by 0.1 eV, or by 0.3 for an early metal's d and 0.7 for a metal's p."}, "notes": ["Our DFT code projects the states on free atoms' orbitals, made orthogonal by Löwdin's method, and our own script averages over energy, so counts and shares are approximate.", "A shell's centre is the mean energy of the middle 80% of its filled states, over all its element's atoms, and its marks are the means around their 10% and 90% points. Its count includes its share of the bonds, so a formally empty shell has one too.", "In our tests against measurement (in arXiv:1505.05245 and arXiv:2007.11150), r²SCAN put the d states of Zn and Cd 1.6 to 3.2 eV too high.", "Energies are from the Fermi level, and states are counted down to −12 eV, or −17 for Ba 5p and Zn 3d. A shell may have gaps between its marks, so its centre is a mean and needn't be a level. Weight in a distant band can pull a mark far out, and the centre too.", "Densities of states are of both spins, and are converged to about 5%, except beside narrow peaks and in dips. Those at the Fermi level are averaged over about 0.1 eV, so beside a steep edge they take in its tail.", "The empty d shell of Ba is projected on for the shares, and not for the counts.", "The d shell of Ba is wide enough to take in part of the neighbours' states, so its weight at the Fermi level can be too high.", "These states are calculated without spin–orbit coupling, which would split Ba 5p."], "caution": "Some of these results are doubtful; see the notes after them.", "structure": {"origin_choice": 2, "cell": {"a": 10.509, "c": 6.865}, "sites": [["Ba", "4a", 0, 0.75, 0.125], ["Ni", "8d", 0, 0, 0.5], ["Zn", "4b", 0, 0.25, 0.375], ["Zn", "32i", 0.1244, 0.0447, 0.1996]], "relaxed_in": "r²SCAN", "starting_structure": "a calculated one from the Alexandria database"}, "values": {"filled_shells": {"Ba 5p": {"electrons_per_atom": 6.0, "centre_eV": -13.25, "lower_mark_eV": -13.3, "upper_mark_eV": -12.4}, "Ni 3d": {"electrons_per_atom": 9.1, "centre_eV": -1.67, "lower_mark_eV": -2.8, "upper_mark_eV": -0.9}, "Zn 3d": {"electrons_per_atom": 10.0, "centre_eV": -7.42, "lower_mark_eV": -8.0, "upper_mark_eV": -6.9}}, "states_at_the_fermi_level_per_eV_per_atom": 0.56, "mean_states_per_eV_per_atom_in_ranges_from_the_fermi_level": {"−1.5 to 0 eV": 0.67, "−0.3 to 0 eV": 0.52, "0 to 0.3 eV": 0.47, "0 to 1.5 eV": 0.27}, "shares_at_the_fermi_level_percent": {"Ni 3d": 21, "Ba 5d": 16, "Zn 3d": 1, "the rest": 61}, "states_at_the_fermi_level_per_eV_per_atom_of_its_element": {"Ba 5d": 1.1, "Ni 3d": 0.72, "Zn 3d": 0.01}}, "ground_state": {"method": "r²SCAN", "program": "our DFT code", "energy_above_hull_meV_per_atom": 25, "magnetic_order": "none"}, "notes_on_the_results": {"notes": ["Within 1.5 eV of the Fermi level the density of states, per eV and atom and averaged over about 0.1 eV, is highest (1.85) at the lower end of that range. Within 1.5 eV of the Fermi level it is lowest (0.19) at +1.30 eV.", "The rest of the states lies in shells that aren't named, such as most elements' outer s, or in no orbital, as between the atoms. At the Fermi level it is so large that the named shells are a poor description. Most metals' empty p shells aren't projected on, so their neighbours' counts and shares take in part of that weight."]}, "run_times": {"this_property": ["Our DFT code, r²SCAN single point with density of states, 2 runs (24 atoms, 6×6×6 k-mesh, 12×12×12 k-mesh for the density of states): 83 s to 1.8 min each on 16 vCPUs (Intel Xeon).", "Of these, the runs added for the analysis of the shells (methods run: r²SCAN) used 22 vCPU-minutes.", "Of these, the runs added for the analysis of the Fermi level (methods run: r²SCAN) used 29 vCPU-minutes.", "A calculation may also rest on runs that weren't added for it."]}}